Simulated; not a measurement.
{"formula": "PdCuZn3", "space_group": "Pnma", "property": "plasma frequency and Fermi velocity", "method": {"name": "r²SCAN", "program": "The DFT code and BoltzTraP2 26.3.1", "known_error": "In our tests on 28 metals, its plasma frequencies missed the measured ones by 13% in the median and were mostly too high, most of all in the magnets Fe and FeSn, at 1.7 and 2.6 times the measured."}, "notes": ["BoltzTraP2 interpolated the bands from 13110 irreducible k-points. The sums over the Fermi surface are at 300 K, without spin–orbit coupling. The plasma frequency is Drude's, unscreened. All electrons are taken to have one mean free path λ, which isn't calculated. Correlations that make electrons heavier are left out."], "structure": {"cell": {"a": 5.276, "b": 3.837, "c": 13.22}, "sites": [["Pd", "4c", 0.0764, 0.25, 0.1552], ["Cu", "4c", 0.1383, 0.25, 0.5461], ["Zn", "4c", 0.0772, 0.25, 0.3576], ["Zn", "4c", 0.141, 0.25, 0.9543], ["Zn", "4c", 0.1691, 0.25, 0.7458]], "relaxed_in": "r²SCAN", "starting_structure": "a calculated one from the Alexandria database"}, "values": {"plasma_frequency_eV": 7.32, "rms_fermi_velocity_1e5_m_per_s": 10.0, "resistivity_times_mean_free_path_1e-16_ohm_m2": 9.63, "lowest_plasma_frequency_eV": 6.99, "highest_plasma_frequency_eV": 7.61, "resistivity_times_mean_free_path_along_best_axis_1e-16_ohm_m2": 8.78, "resistivity_times_mean_free_path_along_worst_axis_1e-16_ohm_m2": 10.7}, "ground_state": {"method": "r²SCAN", "program": "dft", "energy_above_hull_meV_per_atom": 15, "magnetic_order": "none"}, "notes_on_the_results": {"notes": ["The plasma frequency is 7.61 eV along b, 7.33 along a and 6.99 along c, with a root mean square of 7.32. On their own k-mesh, these sums have 0.27 states per eV and atom at the Fermi level.", "The resistivity times λ is 8.78 × 10⁻¹⁶ Ω m² along b, 9.56 along a and 10.7 along c, with a harmonic mean of 9.63."]}, "run_times": {"this_property": ["r²SCAN single point with band energies, 42 runs (20 atoms, 160 k-points): from 21 s (bands at 450 k-points) to 2.5 min (bands at 728 k-points) on 16 vCPUs, summing to 50 min.", "BoltzTraP2, band interpolation and Boltzmann transport, 5 runs (20 atoms, 10 bands): from 15 s (64 irreducible k-points) to 41 s (2,366 irreducible k-points) on 4 vCPUs (Intel Xeon), summing to 1.8 min.", "BoltzTraP2, band interpolation and Boltzmann transport, 2 runs (20 atoms, 10 bands): 2.5 min (6,354 irreducible k-points) and 11 min (13,110 irreducible k-points) on 32 vCPUs.", "Together these used 21 vCPU-hours."]}}